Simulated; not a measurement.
{"formula": "Pb2(CO3)Br2", "space_group": "P4/mbm", "property": "lattice thermal conductivity", "of": {"temperature_K": 300}, "method": {"name": "the phonons' Boltzmann equation with three-phonon, four-phonon and isotope scattering, and wave-like tunnelling between branches, on forces from r²SCAN", "program": "The DFT code, phono3py 4.13 and FourPhonon 1.3, with our own scripts for the force constants", "known_error": "In our tests near 300 K, some in PBEsol, crystals that were too anharmonic for this method or had imaginary modes came out at 0.3 to 4 times the measured value."}, "notes": ["Wavevectors q are in the reciprocal axes of the conventional cell.", "The vibrations are calculated without spin–orbit coupling, which can shift them with such heavy atoms.", "The remaining notes are on the crystal's structure and ground state.", "The gap in r²SCAN is typically 20 to 30% too narrow, by our tests.", "With spin–orbit coupling a gap in r²SCAN is usually too narrow, so it needn't be nearer the real one than the gap without."], "caution": "Some of these results are doubtful; see the notes after them.", "values": {"conductivity_W_per_m_K": null}, "structure": {"cell": {"a": 8.369, "c": 9.151}, "sites": [["Pb", "8k", 0.162, 0.662, 0.2498], ["C", "4g", 0.3243, 0.8243, 0], ["O", "4g", 0.2139, 0.7139, 0], ["O", "8k", 0.3735, 0.8735, 0.1243], ["Br", "4e", 0, 0, 0.2314], ["Br", "4h", 0.3485, 0.8485, 0.5]], "relaxed_in": "r²SCAN", "starting_structure": "a measured one from the Crystallography Open Database"}, "ground_state": {"method": "r²SCAN", "program": "dft", "energy_above_hull_meV_per_atom": 0, "magnetic_order": "none"}, "notes_on_the_results": {"notes": ["The conductivity isn't settled, since at 300 K the calculated widths of its phonons are on average 28.9% of their frequencies, counting none as over 100%, and we trust this perturbation theory only up to 8%. Without four-phonon scattering, whose calculated rates are unsure once they are so high, the mean width would be 13.7%. The fitted force constants give no imaginary phonon.", "The solution itself came to 0.37 W/(m K), as a mean over directions. That and the figures below may be far off, and count as no values. In our tests, crystals that were too anharmonic mostly came out at 0.4 to 0.9 times their measured conductivities, but CuI at 4 times. The force constants were fitted to the forces in 46 randomly displaced supercells, with Born charges found by perturbation theory with r²SCAN.", "By direction, the solution came to 0.37 W/(m K) in the plane of a and b, and 0.37 along c.", "The heat capacity is 1.63 MJ/(m³ K). In displacements as large as classical thermal motion's, the cubic forces are 14% of the harmonic ones. The strongest bonds set that figure, which says little of a loosely held atom. Over all the modes, most of which carry little heat, the phonons' widths are on average 28.9% of their frequencies, and would be 13.7% without four-phonon scattering. Four-phonon collisions make 39% of the scattering of those that carry the heat.", "Half of the heat is carried by phonons below 47 cm⁻¹, and nine tenths below 304, in a spectrum that reaches 1555 and whose widest gap runs from 334 to 643. Half is carried by free paths of over 0.65 nm, in modes that hold 3.0% of the heat capacity. Half is carried by phonons that are faster than 1.1 km/s, and half by those that live longer than 0.56 ps. These medians follow whichever modes still carry the heat, so more scattering can raise them.", "By frequency, in steps of 100 cm⁻¹ from zero, the shares of the heat are 73, 9, 4, 9, 0, 0 and 4%, with 2% above 700. By branch, counted from the lowest at each wavevector, the first 6 carry 6, 6, 8, 1, 16 and 0%, and the other 90 together 62%.", "These are the 8 modes with the largest shares of the heat on this mesh of 125 wavevectors, each with its number of equivalent wavevectors, its frequency, speed and lifetime, and their joint share: branch 5 at q = (1/5, 0, 0), ×4, 25 cm⁻¹, 2.9 km/s, 1.8 ps, 7.6%; branch 5 at q = (0, 0, 1/5), ×2, 24 cm⁻¹, 2.9 km/s, 2.7 ps, 5.1%; branch 3 at q = (1/5, 0, 1/5), ×8, 20 cm⁻¹, 1.6 km/s, 2.1 ps, 4.4%; branch 72 at q = (1/5, 1/5, 1/5), ×8, 300 cm⁻¹, 3.4 km/s, 0.61 ps, 3.3%; branch 72 at q = (1/5, 0, 1/5), ×8, 310 cm⁻¹, 4.3 km/s, 0.31 ps, 2.8%; branch 5 at q = (1/5, 0, 1/5), ×8, 29 cm⁻¹, 2.0 km/s, 0.83 ps, 2.7%; branch 2 at q = (1/5, 0, 0), ×4, 14 cm⁻¹, 1.4 km/s, 2.1 ps, 2.2%; branch 1 at q = (1/5, 0, 0), ×4, 10 cm⁻¹, 1.2 km/s, 2.7 ps, 1.9%. The modes nearest Γ also stand for the longer waves that the mesh misses, so their shares, and those of the lowest frequencies, depend on the mesh. The four-phonon rates are sampled at random, so the lifetime and share of a mode that is scattered mostly that way can be far off.", "It would be 20% higher without four-phonon scattering, 1% higher with one isotope of each element, and the same by relaxation times, which treat every collision as resisting the flow. Tunnelling between modes gives 79% of it, or 0.29 W/(m K), which is left out of the shares of the heat above. Our own correction for the longest sound waves, which phono3py's mesh samples poorly, gives 2% of the conductivity. In grains of 100 nm, whose walls scatter every phonon, it is 0.37 W/(m K), or 100% as much. That includes 0.29 W/(m K) of tunnelling, which was calculated again with the walls' scattering added to the modes' widths. Of the heat in those grains, tunnelling aside, half is carried below 47 cm⁻¹ and nine tenths below 304, and the lowest three branches carry 20%. Tunnelling isn't calculated again for the mean values without four-phonon scattering and with one isotope of each element, but is held at 0.29 W/(m K).", "By the fitted force constants, the lowest optical mode at Γ is 11 cm⁻¹, moving the atoms mostly perpendicular to c, with 97% of its kinetic energy on Pb; and the lowest mode of the waves that double the cell, at Z, is 15 cm⁻¹, moving the atoms mostly perpendicular to c, with 92% of its kinetic energy on Pb. Under 40 cm⁻¹ the fit can be off by tens of cm⁻¹, and can hide a weak instability. A mode can be low because its atoms are heavy, so these shares needn't show which atom is held most loosely.", "At 300 K its phonons are strongly damped. Heat then also shifts their frequencies, which is left out, and can change the value by a third or more. The widths and the four-phonon share may be too high, and the conductivity too low, since the crystal has stiff bonds, with phonons up to 1555 cm⁻¹, and where such bonds swing, as in a molecular ion, this method can overstate four-phonon scattering.", "A separate calculation of its harmonic spectrum, by frozen waves, found no imaginary mode at its own wavevectors."]}, "run_times": {"this_property": ["Drawing of randomly displaced supercells: 2 s on 4 vCPUs (AMD EPYC).", "r²SCAN single point, 48 runs: from 8 s (96 atoms, 2 k-points) to 55 s (160 atoms, 4 k-points) on 16 vCPUs, summing to 18 min.", "r²SCAN single point, 2 runs (96 atoms, 1 k-point): 21 to 23 s each on 4 vCPUs (AMD EPYC).", "r²SCAN DFPT permittivity and Born charges with their ground state (32 atoms, 3×3×3 k-mesh, further k-points of its own for the field's response): 27 s on 16 vCPUs (AMD EPYC).", "phono3py and FourPhonon, phonon Boltzmann transport with three-phonon scattering and randomly sampled four-phonon processes, after a fit of force constants to given forces (32 atoms, 125 three-phonon q-points): 3.3 min on 16 vCPUs (AMD EPYC).", "Together these used 5.8 vCPU-hours."]}}